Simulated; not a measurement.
{"formula": "ZrNiPdAl", "space_group": "P6_3mc", "property": "relaxed structure and formation energy", "method": {"name": "r²SCAN", "program": "dft", "known_error": "On alloys and other crystals with few anions or none in our tests, it missed measured formation enthalpies by 0.05 eV per atom and volumes by 1.5% on average. Its competing phases and elements may have used any of our builds. Put on one zero, their energies agreed within 0.13 meV per atom in nine of ten, but about one magnetic run in fifty ended in another state."}, "notes": ["A learned potential took the relaxation's first steps, and DFT finished it. No distortion of lower symmetry was looked for, except any that an order of spins or orbitals brings, so the crystal may be unstable against one.", "The hull is built from a list of measured and predicted phases of these elements, in the same method. Most of those were relaxed by a learned potential and then loosely by DFT, which in a few left the potential's cell as it was.", "In our tests the cohesive energies of 22 transition metals missed by 0.4 eV per atom on average, and a compound carries its elements' errors in proportion.", "The states at the Fermi level are averaged over about 0.1 eV.", "Our list of phases has no other structure of this formula, so none was compared."], "structure": {"cell": {"a": 4.18, "c": 8.36}, "sites": [["Zr", "2b", "1/3", "2/3", 0], ["Ni", "2b", "1/3", "2/3", 0.3346], ["Pd", "2b", "1/3", "2/3", 0.6651], ["Al", "2a", 0, 0, 0.2639]], "relaxed_in": "r²SCAN", "before_relaxation": {"source": "a calculated one from the Open Quantum Materials Database", "space_group": "P6_3mc", "cell": {"a": 4.215, "c": 8.323}, "sites": [["Zr", "2b", "1/3", "2/3", 0], ["Ni", "2b", "1/3", "2/3", 0.3345], ["Pd", "2b", "1/3", "2/3", 0.6651], ["Al", "2a", 0, 0, 0.2642]]}}, "values": {"formation_energy_eV_per_atom": -0.722, "energy_above_hull_meV_per_atom": 26, "cohesive_energy_eV_per_atom": 5.23, "band_gap_eV": 0.0, "states_at_fermi_level_per_eV_per_atom": 0.7, "unenhanced_sommerfeld_coefficient_mJ_per_K2_per_mol_of_atoms": 1.66, "density_g_per_cm3": 7.44, "volume_Å3_per_atom": 15.81, "magnetic_order": "none", "dimensions_of_bonding": 3, "is_polar": true, "nearest_neighbours_Å": {"Ni–Al": 2.48, "Pd–Al": 2.55, "Zr–Pd": 2.78}, "neighbours": {"Zr": "4 Pd (3 at 2.78 and 1 at 2.80 Å), 4 Ni (3 at 2.78 and 1 at 2.80 Å) and 6 Al (3 at 3.12 and 3 at 3.27 Å)", "Ni": "3 Al at 2.48 Å, 4 Pd (1 at 2.76 and 3 at 2.80 Å) and 4 Zr (3 at 2.78 and 1 at 2.80 Å)", "Pd": "3 Al at 2.55 Å, 4 Ni (1 at 2.76 and 3 at 2.80 Å) and 4 Zr (3 at 2.78 and 1 at 2.80 Å)", "Al": "3 Ni at 2.48 Å, 3 Pd at 2.55 Å and 6 Zr (3 at 3.12 and 3 at 3.27 Å)"}, "lowest_mixture_of_other_formulas": [{"formula": "Zr6Pd16Al7", "space_group": "Fm-3m", "share_of_atoms": 0.382, "formation_energy_eV_per_atom": -0.877, "structure_is_by_analogy": true}, {"formula": "Ni2ZrAl", "space_group": "P6_3/mmc", "share_of_atoms": 0.368, "formation_energy_eV_per_atom": -0.639, "structure_is_from": "OQMD"}, {"formula": "ZrNiAl", "space_group": "P-62m", "share_of_atoms": 0.197, "formation_energy_eV_per_atom": -0.677, "structure_is_from": "the Materials Project"}, {"formula": "ZrPd3", "space_group": "P6_3/mmc", "share_of_atoms": 0.053, "formation_energy_eV_per_atom": -0.847, "structure_is_from": "the Materials Project"}], "energy_above_that_mixture_meV_per_atom": 26}, "notes_on_the_results": {"notes": ["The formation energy is relative to ω-Zr (lower in r²SCAN than its usual form), ferromagnetic fcc Ni, fcc Pd (ferromagnetic in r²SCAN, unlike the real metal; the moments lower that metal by about 10 meV per Pd atom) and fcc Al.", "No lower state came from starting with parallel or opposed spins."]}, "run_times": {"relaxation_and_ground_state": ["The learned potential PET-OMat, first guess at the structure, which DFT may not use (8 atoms): 8 s on 4 vCPUs (AMD EPYC).", "r²SCAN single point, 9 runs (8 atoms): from 12 s (405 k-points, light settings) to 41 s (405 k-points, spin-polarised, light settings) on 4 vCPUs (Intel Xeon), summing to 3.4 min.", "r²SCAN single point, 3 runs (16 atoms, spin-polarised, light settings): from 29 s (243 k-points) to 50 s (250 k-points) on 16 vCPUs (Intel Xeon), summing to 2.0 min.", "r²SCAN relaxation (8 atoms, 405 k-points, 5 steps): 31 s on 4 vCPUs (Intel Xeon).", "r²SCAN relaxation (8 atoms, 864 k-points, 4 steps): 14 s on 16 vCPUs (Intel Xeon).", "r²SCAN single point with band energies (8 atoms, 500 k-points, bands at 158 k-points): 46 s on 4 vCPUs (Intel Xeon).", "Together these used 55 vCPU-minutes."]}}